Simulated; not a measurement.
{"formula": "C10H18O4", "space_group": "P-1", "property": "spin–orbit splittings at the band edges", "method": {"name": "r²SCAN with spin–orbit coupling", "program": "dft", "known_error": "In our tests on 11 semiconductors with no atom heavier than tellurium, r²SCAN's split-off energies were typically 5% under the measured ones (in Carrier and Wei, arXiv:cond-mat/0403409), while its gaps are usually too narrow, and its spin splittings have had only one test against measurement (Sakano et al., arXiv:1205.3005)."}, "notes": ["The bands, and so the gap, were made self-consistent with spin–orbit coupling, with no atom moved.", "The crystal has an inversion, which with time reversal keeps every level twofold, so no band's spins are split.", "Coordinates of k are in the reciprocal axes of the conventional cell.", "The remaining notes are on the crystal's structure and ground state.", "In a crystal of molecules, the gap in r²SCAN+rVV10 was typically 35 to 45% narrower than by G₀W₀ in our tests."], "structure": {"cell": {"a": 4.222, "b": 7.731, "c": 8.593, "alpha": 113.41, "beta": 89.92, "gamma": 98.31}, "sites": [["C", "2i", 0.0313, 0.4939, 0.0842], ["C", "2i", 0.1892, 0.3251, 0.0644], ["C", "2i", 0.2366, 0.0974, 0.359], ["C", "2i", 0.323, 0.1311, 0.2019], ["C", "2i", 0.3614, 0.2669, 0.5232], ["H", "2i", -0.024, 0.0595, 0.3559], ["H", "2i", 0.1883, 0.5121, 0.8502], ["H", "2i", 0.1914, 0.6215, 0.1691], ["H", "2i", 0.2561, 0.3925, 0.5357], ["H", "2i", 0.241, 0.0064, 0.0858], ["H", "2i", 0.3048, 0.2352, 0.6339], ["H", "2i", 0.3376, 0.9712, 0.35], ["H", "2i", 0.378, 0.6948, 0.474], ["H", "2i", 0.4184, 0.8293, 0.8003], ["O", "2i", 0.1689, 0.2885, 0.2041], ["O", "2i", 0.3236, 0.2337, 0.9402]], "relaxed_in": "r²SCAN+rVV10", "starting_structure": "a measured one from the Crystallography Open Database"}, "values": {"r²SCAN_gap_without_the_coupling_eV": 5.29, "r²SCAN_gap_with_the_coupling_eV": 5.29, "valence_top_at": "near k = (0.28, −0.25, 0.11)", "conduction_bottom_at": "Γ", "valence_spin_splitting_meV": 0, "valence_spin_splitting_coefficient_α_eV_Å": 0, "conduction_spin_splitting_meV": 0, "conduction_spin_splitting_coefficient_α_eV_Å": 0}, "ground_state": {"method": "r²SCAN+rVV10", "program": "dft", "energy_above_hull_meV_per_atom": 116, "magnetic_order": "none"}, "notes_on_the_results": {"notes": ["Without the coupling, neither edge is a threefold level that lies clear of the other bands, so no split-off energy is given.", "The remaining notes are on the crystal's structure and ground state.", "Its volume ends 7% smaller than in the measured structure from which it began. The calculation leaves out thermal and zero-point expansion."]}, "run_times": {"this_property": ["r²SCAN single point, 2 runs (32 atoms): 7 s (48 k-points) and 11 s (180 k-points) on 16 vCPUs (AMD EPYC).", "r²SCAN single point with band energies, 2 runs (32 atoms, 48 k-points): 6 s (bands at 22 k-points) and 10 s (bands at 147 k-points) on 16 vCPUs (AMD EPYC).", "r²SCAN+SOC single point with band energies (32 atoms, 48 k-points, with a search for the band edges over many further k-points): 13 s on 16 vCPUs (AMD EPYC).", "Together these used 13 vCPU-minutes."]}}